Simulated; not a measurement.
{"step": "Al(CH3CH(CH2)CH3)3F* + TiF3* → Al(CH3CH(CH2)CH3)2F* + Ti(CH3CH(CH2)CH3)F3*", "abbreviations": {"CH3CH(CH2)CH3": "isobutyl, C4H9"}, "face": "Al₃Ti(110)", "about": "Part of a network of reactions for the thermal atomic layer deposition of Al3Ti on itself. The slab was cut from the crystal at rev-vdW-DF2's lattice (a = 3.833, c = 8.610 Å), and is 8.1 Å thick, with its lowest 57% of atoms held and Al outermost. In rev-vdW-DF2 it had the lowest surface energy of 23 endings of 9 low-index faces that aren't polar, each in its smallest cell, at chemical potentials midway between those of the film's equilibria with its two neighbouring solids. In rev-vdW-DF2's tests of this slab with Cl, CO and an adatom, a finer k-mesh than the energies' moved an energy of adsorption by up to 0.03 eV (1.9%), a wider cell (where the site was the same) by 0.007 eV (0.5%), and more held layers by 0.07 eV (4.5%), where the percentages are of those energies' mean size.", "method": "Plane-wave PAW DFT in our DFT code. rev-vdW-DF2 made the structures and vibrations, from starts that learned potentials proposed, and r²SCAN+rVV10, optB88-vdW and RPBE are single points on those structures. optB88-vdW is close kin to rev-vdW-DF2, so their agreement shows little, and RPBE has no dispersion, so it binds large fragments too weakly. A star marks what is adsorbed. Each fragment is alone in its cell on a clean face, where a film that grows is crowded and rough. Energies are electronic, with no zero-point energy unless they say so. The slab is Al88Ti24, with its lowest 64 atoms held, in a cell of 1.87 nm² by 27.5 Å, with a dipole correction. Its k-mesh is 2×2 shifted for structures and 2×2 shifted for energies, which are extrapolated from a Gaussian smearing of 0.2 eV. Each energy had a search for lower electronic states. rev-vdW-DF2's also tested for a magnet, and the other methods have spin only where it found one. Wavenumbers are with the slab held still, so by the reduced mass the stretch of a bond to one of its atoms is too low, by up to about half where that atom is much the lighter. Reactants and products are each at their lowest found, and apart, from runs that aren't among those timed here. Atoms count as bonded within 1.22 times the sum of their covalent radii plus 0.1 Å, and hollows of different stacking aren't told apart.", "search": "The learned potential PET-MAD began 18 scans and 40 guesses with the bonds half made, and refined the lowest, which it also tried at 24 other places. Another learned potential climbed from 32 copies of the lowest tops. DFT tried 3 of the lowest paths, and a lower one may exist. Moves between sites and conformers are taken to be faster than the step. One calculator jumped between all these structures, which is the likely cause of any warning on its trajectory's energy.", "known_errors": ["Against 15 barriers of small molecules on Ru, Rh, Ir and NiAl, derived from measurements (three are those of functionals that match molecular beams, one of them RPBE), the mean absolute error was 0.41 eV (46% of the mean size) in rev-vdW-DF2, 0.50 (55%) in r²SCAN+rVV10, 0.35 (39%) in optB88-vdW and 0.16 (18%) in RPBE. On average rev-vdW-DF2 put the 7 from the gas 0.56 eV (77%) too low, the 5 splittings on the surface 0.29 eV (31%) too low and the 3 recombinations 0.28 eV (22%) too high. In rev-vdW-DF2, 29 differences between them of over 0.2 eV (0.87 on average) were 58% off, and 86% had the right sign. So rev-vdW-DF2 missed our pass mark (0.2 eV and 25%, with differences under 50% off and 85% right in sign). RPBE met it. Trends between faces are barely tested. No measured case had a halogen, a precursor or a large ligand, or was on Mo or a silicide.", "In all 26 whole reactions that were checked against tabulated enthalpies (of metal halides, carbonyls and RuO₄), all four methods put the way from the gaseous precursor to the film too far uphill, by a mean 1.6 to 1.9 eV a molecule (47% to 57% of the mean size). Their spread doesn't show this error, and how it's shared among the steps is unknown.", "A random 162 steps were searched again on PET-MAD alone, about three times as hard and from another seed. In rev-vdW-DF2 its top was over 0.1 eV lower (about 14% of a typical barrier) in 24, and that much higher in 11. Only 10 of the lower ones were converged saddles that lead to the products, and those were at most 0.5 eV lower.", "As a test of the program alone, VASP made r²SCAN+rVV10 single points on the same structures for 1099 steps of smaller fragments without spin. Its barriers differed from our DFT code's by a mean 0.004 eV (0.6% of their mean size), and by at most 0.03."], "outcome": "The top is a saddle that was converged on DFT's forces, with a negative curvature along its mode. DFT relaxations from its two sides gave the structures before and after it. Those could stop at 0.05 eV/Å, so either may be a shelf and no true minimum.", "top_above_the_reactants_eV": {"rev-vdW-DF2": 0.4, "r²SCAN+rVV10": 0.42, "optB88-vdW": 0.43, "RPBE": 0.5, "range": "0.10 eV, 23% of their mean size (0.03 eV without RPBE)"}, "reaction_energy_eV": {"rev-vdW-DF2": -0.78, "r²SCAN+rVV10": -0.83, "optB88-vdW": -0.58, "RPBE": -0.51, "range": "0.32 eV, 47% of their mean size (0.25 eV without RPBE)", "signs": "agree"}, "rates": {"about": "By transition-state theory, at kT/h over the highest in free energy of the top and the two sides, with no tunnelling, diffusion or count of equivalent paths. Where two fragments meet, a constant is per site, and is to be multiplied by both coverages. The adsorbate's atoms vibrate harmonically on a rigid slab, with imaginary modes and those under 50 cm⁻¹ raised to that, which understates the entropy of what is loosely bound.", "°C": [200, 300, 400], "forward": {"rev-vdW-DF2_zero_point_change_to_the_top_eV": 0.01, "rev-vdW-DF2_prefactor_over_the_top_at_300_°C_per_s": "1.9e+12", "log10_rate_constant_per_s": {"rev-vdW-DF2": [7.8, 8.6, 9.2], "r²SCAN+rVV10": [7.7, 8.5, 9.1], "optB88-vdW": [7.5, 8.4, 9.0], "RPBE": [6.8, 7.8, 8.5], "range": [1.0, 0.8, 0.7], "range_without_RPBE": [0.3, 0.2, 0.2]}}, "backward": {"rev-vdW-DF2_zero_point_change_to_the_top_eV": 0.01, "rev-vdW-DF2_prefactor_over_the_top_at_300_°C_per_s": "5.4e+12", "log10_rate_constant_per_s": {"rev-vdW-DF2": [0.0, 2.3, 3.9], "r²SCAN+rVV10": [-0.6, 1.7, 3.4], "optB88-vdW": [1.9, 3.8, 5.1], "RPBE": [1.9, 3.8, 5.1], "range": [2.5, 2.1, 1.7], "range_without_RPBE": [2.5, 2.1, 1.7]}}}, "in_rev-vdW-DF2": {"apart": {"Al(CH3CH(CH2)CH3)3F*": "F to 1 Al", "TiF3*": "Ti to 4 Al and 1 Ti; F to 1 Al (×3)", "Al(CH3CH(CH2)CH3)2F*": "Al to 3 Al and 1 Ti; C to 1 Al; F to 1 Al", "Ti(CH3CH(CH2)CH3)F3*": "Ti to 4 Al and 1 Ti; C to 1 Al; F to 1 Al (×3)"}, "along_the_path": {"before": {"eV_against_the_top_on_the_structures_mesh": -0.22, "parting_Al1–C2_Å": 2.09, "forming_C2–Ti42_Å": 2.73, "bonded": "F to 1 Al (×4); Ti to 4 Al and 1 Ti"}, "top": {"eV_against_the_top_on_the_structures_mesh": 0.0, "parting_Al1–C2_Å": 2.32, "forming_C2–Ti42_Å": 2.37, "bonded": "F to 1 Al (×4); Ti to 4 Al and 1 Ti"}, "after": {"eV_against_the_top_on_the_structures_mesh": -1.17, "parting_Al1–C2_Å": 4.1, "forming_C2–Ti42_Å": 2.41, "bonded": "C to 1 Al; F to 1 Al (×3); Ti to 4 Al and 1 Ti"}}, "at_the_top": {"bonds_to_the_slab_Å": {"F41–Al(s)": [1.86], "Ti42–Ti(s)": [2.72], "Ti42–Al(s)": [2.88, 2.9, 2.92, 3.03], "F43–Al(s)": [1.83], "F44–Al(s)": [1.87], "F45–Al(s)": [1.9]}, "own_bonds_Å": {"Al1–C2": 2.32, "C2–C5": 1.53, "C5–C7": 1.53, "C5–C11": 1.54, "Al1–C15": 1.98, "C15–C18": 1.54, "C18–C20": 1.53, "C18–C24": 1.53, "Al1–C28": 1.98, "C28–C31": 1.54, "C31–C33": 1.53, "C31–C37": 1.53, "Al1–F41": 1.84, "C2–Ti42": 2.37, "Ti42–F43": 2.06, "Ti42–F44": 2.0, "Ti42–F45": 1.99}, "bader_charge_e": -2.03, "bader_charges_e": {"Al1": 2.28, "C2": -0.68, "C5": 0.09, "C7": 0.02, "C11": 0.01, "C15": -0.67, "C18": 0.09, "C20": 0.03, "C24": 0.03, "C28": -0.66, "C31": 0.08, "C33": 0.01, "C37": 0.02, "F41": -0.96, "Ti42": 1.33, "F43": -0.87, "F44": -0.84, "F45": -0.85}, "work_function_eV": {"clean": 4.31, "with_it": 4.25}, "d_band_centre_of_the_bonded_atoms_when_clean_eV": 1.23, "largest_move_of_a_slab_atom_Å": 0.16, "wavenumbers_cm-1": "340i 38 41 44 51 53 58 61 71 80 87 107 112 116 132 138 144 151 156 172 184 200 205 211 221 234 240 251 254 256 272 277 283 304 312 317 341 344 351 382 389 404 409 415 426 433 445 468 496 557 584 614 648 679 760 792 810 813 887 890 892 922 927 929 930 940 942 954 1010 1012 1057 1063 1087 1139 1140 1144 1157 1166 1170 1186 1195 1271 1301 1302 1304 1308 1311 1338 1341 1346 1347 1359 1364 1373 1389 1393 1418 1422 1431 1432 1433 1440 1440 1444 1446 1449 1456 1458 2843 2856 2872 2877 2901 2903 2905 2907 2914 2922 2925 2926 2932 2934 2966 2972 2973 2985 2986 2989 2995 2996 2997 3001 3007 3013 3037", "structure_Å": "Al1 0.00 0.00 3.53; C2 -0.30 2.19 2.81; H3 -1.19 1.91 3.39; H4 -0.02 1.61 1.91; C5 0.72 3.11 3.49; H6 1.70 2.91 3.01; C7 0.45 4.61 3.33; H8 -0.52 4.90 3.77; H9 1.24 5.20 3.84; H10 0.44 4.93 2.28; C11 0.85 2.80 4.99; H12 1.59 3.46 5.46; H13 -0.12 2.97 5.50; H14 1.15 1.77 5.18; C15 -1.56 -0.58 4.61; H16 -2.40 -0.78 3.92; H17 -1.23 -1.59 4.94; C18 -2.09 0.19 5.83; H19 -1.23 0.57 6.43; C20 -2.95 1.39 5.43; H21 -2.38 2.17 4.90; H22 -3.40 1.87 6.31; H23 -3.77 1.07 4.77; C24 -2.90 -0.74 6.75; H25 -3.77 -1.15 6.20; H26 -2.29 -1.59 7.09; H27 -3.28 -0.20 7.63; C28 1.76 -0.67 4.14; H29 1.47 -1.74 4.23; H30 1.97 -0.37 5.19; C31 3.06 -0.59 3.32; H32 2.80 -0.64 2.24; C33 3.80 0.72 3.57; H34 3.20 1.60 3.30; H35 4.08 0.81 4.63; H36 4.74 0.77 2.98; C37 3.98 -1.78 3.60; H38 4.28 -1.80 4.67; H39 3.48 -2.74 3.38; H40 4.90 -1.73 2.99; F41 -0.18 -0.94 1.96; Ti42 -2.14 2.80 1.45; F43 -2.35 0.78 1.77; F44 -4.10 2.64 1.80; F45 -2.22 4.74 1.89; Al(s) -0.22 -1.32 0.14; Ti(s) -2.11 2.88 -1.27; Al(s) -4.61 2.15 0.07; Al(s) 0.31 3.70 -0.08; Al(s) -2.42 0.33 0.00; Al(s) -1.91 5.40 0.14"}}, "notes": ["Whatever has over nine atoms other than H is in a wider cell than the rest. Each energy is taken against its own cell's clean slab."], "doubts": ["Some of these results are doubtful; see the notes after them."], "notes_on_the_results": {"doubts": ["TiF3* has a moment in r²SCAN+rVV10 that differs from rev-vdW-DF2's by over 2 μB, so that energy may include the slab's own magnetism."]}, "run_times": ["a search for a fragment's poses with the learned potential PET-MAD (153 atoms): 1,297 s on 16 vCPUs (Intel Xeon).", "a search for a step's saddles with the learned potential PET-MAD (157 atoms): 3,233 s on 16 vCPUs (Intel Xeon).", "rev-vdW-DF2 search for a saddle and its ends in our DFT code, with the learned potential PET-MAD choosing the steps, 2 runs (157 atoms): 724 to 1,500 s each on 16 vCPUs (AMD EPYC).", "rev-vdW-DF2 relaxation of a slab in our DFT code (112 atoms): 39 s on 16 vCPUs (AMD EPYC).", "rev-vdW-DF2 single point on a slab in our DFT code, with a search for lower electronic states, 3 runs (112 to 157 atoms): 21 to 256 s each on 16 vCPUs (AMD EPYC).", "r²SCAN+rVV10 single point on a slab in our DFT code, with a search for lower electronic states, 2 runs (112 to 157 atoms): 121 to 298 s each on 16 vCPUs (AMD EPYC, Intel Xeon).", "optB88-vdW single point on a slab in our DFT code, with a search for lower electronic states, 2 runs (112 to 157 atoms): 41 to 50 s each on 16 vCPUs (AMD EPYC).", "RPBE single point on a slab in our DFT code, with a search for lower electronic states, 2 runs (112 to 157 atoms): 27 to 44 s each on 16 vCPUs (AMD EPYC).", "searches for saddles and their ends with a learned potential, and not DFT (157 atoms): 17 s on one shared H100.", "rev-vdW-DF2 force constants of an adsorbate by finite differences in our DFT code, 8 runs (157 atoms): 779 to 2,230 s each on 16 vCPUs (AMD EPYC, Intel Xeon)."]}